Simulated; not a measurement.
{"formula": "KBa2TcO6", "space_group": "P2_1/c", "property": "electric field gradients and quadrupole couplings", "method": {"name": "r²SCAN", "program": "dft", "known_error": "In our tests on 74 crystals, 83 quadrupole couplings of various elements lay typically 10% from the measured ones, and within 25% four times in five, though small ones can be far off."}, "notes": ["The gradients are for atoms at rest. Vzz is the tensor's principal value of largest size. A coupling is the size of eQVzz/h, for the isotope's tabulated quadrupole moment Q (Stone, IAEA, INDC(NDS)-0833, 2021). A site's number counts its element's sites in the structure's order.", "The remaining notes are on the crystal's structure and ground state.", "The gap in r²SCAN is typically 20 to 30% too narrow, by our tests."], "caution": "Some of these results are doubtful; see the notes after them.", "values": {"sites": {"K": {"Vzz_1e21_V_per_m2": 0.94, "asymmetry": 0.54, "Vzz_axis": "at 89° to its shortest bond (to O)", "isotope": "39K", "quadrupole_coupling_size_MHz": 1.37, "highest_NQR_line_MHz": 0.716}, "Ba": {"Vzz_1e21_V_per_m2": -6.63, "asymmetry": 0.06, "isotope": "137Ba", "quadrupole_coupling_size_MHz": 37.8, "highest_NQR_line_MHz": 18.9}, "Tc": {"Vzz_1e21_V_per_m2": -0.83, "asymmetry": 0.23, "isotope": "99Tc", "quadrupole_coupling_size_MHz": 2.59, "highest_NQR_line_MHz": 0.43}, "O1": {"Vzz_1e21_V_per_m2": -0.84, "asymmetry": 0.48, "isotope": "17O", "quadrupole_coupling_size_MHz": 0.518, "highest_NQR_line_MHz": 0.149}, "O2": {"Vzz_1e21_V_per_m2": -1.13, "asymmetry": 0.97, "isotope": "17O", "quadrupole_coupling_size_MHz": 0.698, "highest_NQR_line_MHz": 0.186}, "O3": {"Vzz_1e21_V_per_m2": 0.97, "asymmetry": 0.76, "isotope": "17O", "quadrupole_coupling_size_MHz": 0.598, "highest_NQR_line_MHz": 0.165}}}, "structure": {"cell": {"a": 6.008, "b": 6.268, "c": 10.486, "beta": 124.96}, "sites": [["K", "2a", 0, 0, 0], ["Ba", "4e", 0.2361, 0.0505, 0.747], ["Tc", "2d", 0.5, 0, 0.5], ["O", "4e", 0.2078, 0.1652, 0.4636], ["O", "4e", 0.287, 0.748, 0.9467], ["O", "4e", 0.3757, 0.036, 0.2914]], "relaxed_in": "r²SCAN", "starting_structure": "a guess, made by putting other elements into another crystal's structure, and relaxing or resizing it with learned potentials"}, "ground_state": {"method": "r²SCAN", "program": "dft", "energy_above_hull_meV_per_atom": 4, "magnetic_order": "none"}, "notes_on_the_results": {"notes": ["Where the asymmetry is near 1, Vzz's sign and axis say little."]}, "run_times": {"this_property": ["r²SCAN single point with electric field gradients (20 atoms, 120 k-points): 22 s on 16 vCPUs (Intel Xeon)."]}}